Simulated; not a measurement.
{"formula": "Ba4HfTi3O12", "space_group": "I4mm", "property": "surface energy and band edges", "of": {"face": "(1 0 1)", "terminations": ["half a plane of O, with Ba2HfTiO2 at 1.42 Å beneath it as cut", "half a plane of O, with Ba2Ti2O2 at 1.48 Å beneath it as cut"]}, "method": {"name": "r²SCAN on a slab", "program": "dft"}, "notes": ["Those differ slightly, which adds to the error of any difference between the runs, and can by itself fail a check.", "The cut leaves half of one plane on each side, and a face that ends in a whole plane can have very different values.", "The cut breaks 25.9 Ba–O (2.84 to 2.92 Å), 6.5 Ti–O (1.82 to 2.01 Å) and 2.2 Hf–O (2.07 Å) bonds per nm², for the two new faces together.", "The slab's two sides differ, so its energy and stress are their means, and any pair of numbers is in the order of the terminations.", "The slab is bare and stoichiometric. A learned potential (PET-OMat) chose its cut.", "The values leave out spin–orbit coupling.", "The remaining notes are on the crystal's structure and ground state.", "The gap in r²SCAN is typically 20 to 30% too narrow, by our tests."], "caution": "Some of these results are doubtful; see the notes after them.", "structure": {"cell": {"a": 8.061, "c": 8.185}, "sites": [["Ba", "8c", 0.2493, 0.2493, 0], ["Hf", "2a", 0, 0, 0.2527], ["Ti", "2a", 0, 0, 0.7507], ["Ti", "4b", 0, 0.5, 0.2377], ["O", "2a", 0, 0, 0.0001], ["O", "2a", 0, 0, 0.5129], ["O", "4b", 0, 0.5, 0.0154], ["O", "8d", 0.2496, 0, 0.7557], ["O", "8d", 0.2574, 0, 0.2584]], "relaxed_in": "r²SCAN", "starting_structure": "an ordered model of a disordered alloy, made by putting other elements into a structure from the Materials Project or the Crystallography Open Database and relaxing it with the learned potential PET-OMat", "slab": {"atoms": 60, "thickness_A": 17.2, "surface_cell": {"a": 7.02, "b": 7.02, "gamma": 70.1}}}, "values": {"mean_surface_energy_J_per_m2": null, "ionisation_energy_eV": null, "electron_affinity_eV": null}, "ground_state": {"method": "r²SCAN", "program": "dft", "energy_above_hull_meV_per_atom": 8, "magnetic_order": "none"}, "notes_on_the_results": {"notes": ["As cut, the slab has an electric field inside, from a polar cut or from charge that passes between its sides, and it wasn't relaxed. Another termination of this face needn't have one. Such a field tilts a slab's levels, and makes its energy depend on its thickness. So its figures are unreliable, and none is given as a value."], "on_the_method": {"known_error": "None applies, since it gives no value."}}, "run_times": {"this_property": ["The learned potential PET-OMat, first guess at the structure, which DFT may not use (20 atoms): 8 s on 4 vCPUs (Intel Xeon).", "The learned potential PET-OMat, screening and relaxations of candidate slabs, 6 runs (at most 128 atoms): from 68 s (1 face) to 6.4 min (12 faces) on 16 vCPUs (AMD EPYC), summing to 15 min.", "r²SCAN single point, 23 runs: from 18 s (40 atoms, 9 k-points, cell with vacuum) to 11 min (120 atoms, 40 k-points, cell with vacuum) on 16 vCPUs, summing to 40 min.", "r²SCAN single point, 7 runs: from 20 s to 28 s (both of those: 20 atoms, 45 k-points) on 4 vCPUs (AMD EPYC), summing to 2.8 min.", "r²SCAN relaxation in a fixed cell, 6 runs (cell with vacuum): from 32 s (40 atoms, 9 k-points, 7 steps) to 77 s (60 atoms, 9 k-points, 8 steps) on 16 vCPUs (AMD EPYC), summing to 5.0 min.", "r²SCAN single point with band energies, 3 runs (9 k-points, cell with vacuum): from 54 s (60 atoms, bands at 13 k-points) to 2.4 min (100 atoms, bands at 16 k-points) on 16 vCPUs (AMD EPYC), summing to 4.5 min.", "r²SCAN single point with band energies, 2 runs (20 atoms, bands at 1 k-point): 15 s (3×3×3 k-mesh) and 16 s (32 k-points) on 4 vCPUs (AMD EPYC).", "HSE06 single point (20 atoms, 32 k-points): 25 s on 16 vCPUs (AMD EPYC).", "HSE06 single point, 3 runs (4 k-points, cell with vacuum): from 7.5 min (40 atoms) to 21 min (60 atoms) on 16 vCPUs (AMD EPYC), summing to 38 min.", "r²SCAN single point, 2 runs (100 atoms, cell with vacuum): 3.3 min (9 k-points) and 8.1 min (49 k-points) on 16 vCPUs (AMD EPYC).", "Together these used 31 vCPU-hours.", "These runs were for 8 cuts of its faces together."]}}